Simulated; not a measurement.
{"property": "XPS core-level shifts at a defect", "host": "zinc-blende ZnS", "formula": "ZnS", "space_group": "F-43m", "defect": "Ge on a site of Zn", "symbol": "Ge_Zn(0)", "charge": 0, "series": ["Core-level shifts of the host's atoms around a guest on a site of Zn in zinc-blende ZnS"], "method": "Every value is calculated by DFT, and not measured, in the plane-wave PAW program VASP 6.6.1. The cell has 216 sites, on a lattice from r²SCAN in our DFT code, with one mean-value k-point, a cutoff of 410 eV, a finer grid for the density than usual and the PAW files Ge_d_GW, S_GW and Zn. The start is the lowest state of this charge in an earlier search of many sites, shapes and spins, in r²SCAN and HSE06. Its relaxation is in the meta-GGA r²SCAN, as a closed shell. That state's bonds, charges and core levels are used to choose at most three atoms, within 5.5 Å of the defect. On that structure, r²SCAN, the screened hybrid HSE06 and the GGA PBEsol give each one's binding energy as the difference of two total energies (ΔSCF), without and with a whole core hole. Its electron leaves the cell, the valence electrons relax, and the atoms and the other core electrons are held. The hole has no spin, and there is no spin–orbit coupling. Such an energy holds a constant of the PAW file, so only its shift is given, from a reference in the same supercell. Our own code aligns each cell with the perfect one by its far atoms' core levels, and takes out the potential of a charged defect's images, as Kumagai and Oba's point charges (Phys. Rev. B 89, 195205) in the crystal's calculated static permittivity. Bader charges are from critic2, with the smooth valence density summed in the whole density's basins, so they can differ from all-electron ones. The warm-ups start from neutral atoms' density, which in a charged cell draws a harmless warning from VASP's mixer (BRMIX).", "definitions": "A positive shift is to a higher binding energy. It's that between two peaks of one sample, with one Fermi level, in the limit of few defects. A defect that moves the Fermi level also moves all the peaks together, which isn't counted. A charged defect's own potential is counted, with no screening by free carriers or by a nearby defect of the other sign. The initial-state part is from the Kohn–Sham core level in the ground state, and the screening part is the rest, which is negative where the electrons screen the hole better than at the reference. The final state is the one that an SCF with a closed shell reached, and there are no satellites, widths or intensities. Few atoms lie beside a dilute defect, so a shift doesn't show that its peak could be seen. A small v is a vacancy.", "lab_check": "This method missed its lab check, whose mark was a mean miss of 25%. On 36 shifts of a host's atom with one or two known bonds changed, r²SCAN's mean miss was 0.63 eV, or 56% of the measured shifts' mean size (59% in HSE06 and 52% in PBEsol). Of the 34 that were measured at 0.3 eV or more, it gave 33 the right sign and 1 almost no shift, but it gave the smaller shift of Si–H in silicon the wrong sign. All are lines of O, C, Si, Ge or As, so no metal's line was checked, and none was measured at a lone defect in a bulk crystal. They are of the same bond at a surface, at an interface or in a film, where its strain, screening and charge differ. Our shift was too large in 13 of the 14 where our defect was charged (mostly O–H), and too small in 15 of the 22 where it was neutral. On 6 shifts between two forms of a guest, mostly in heavily doped or implanted samples, r²SCAN's mean miss was 2.55 eV (89%), with every sign right. Most of that miss is from two shifts in SiO₂ between forms of opposite charge, which it made about 2.5 times too large.", "known_error": "In our tests in r²SCAN, a cell about twice as large moved 35 shifts at 16 charged defects by a mean 0.02 eV (1.5% of their mean size) and at most 0.08, and 12 shifts at 6 neutral ones by a mean 0.04 eV (6%) and at most 0.15, at a deep defect in silicon. A cutoff of 600 eV with harder PAW files for the light elements moved 20 shifts by a mean 0.01 eV (0.7%). Like atoms' core levels in the perfect cells differ by up to 0.04 eV, and mostly by under 0.01, so a shift of under 0.1 eV means little. Searching 47 defects again, with three times the random moves, found a state that was over 0.1 eV lower at 5 of their 154 stable charges (3%), all in oxides.", "notes": ["Ge's own line isn't given, as this defect is the reference for Ge's other forms in this crystal.", "In our tests on a few gas molecules, the frozen core of this PAW file for S made S 2p shifts about 6% larger than all-electron ΔSCF's in PySCF."], "lines": [{"line": "S 2p", "atom": "S5", "which": "the S whose bonds the defect changes most, or one of several such, which is on or near a site of its own, 2.6 Å from the nearest part of the defect", "neighbours_in_r²SCAN": "3 Zn at 2.31 to 2.32 Å and 1 Ge at 2.57 Å", "Bader_charge_in_r²SCAN_e": -0.94, "against": "the line of S in the perfect crystal", "shift_eV": {"r²SCAN": -0.41, "HSE06": -0.41, "PBEsol": -0.37}, "agreement_between_methods": "The three methods agree on the sign. They span 0.04 eV, or 10% of their mean size.", "parts_in_r²SCAN_eV": {"initial_state": -0.15, "screening": -0.26}, "alignment_and_images_included_in_r²SCAN_eV": 0.01, "reference_sites_in_r²SCAN": [{"neighbours": "4 Zn at 2.33 Å", "Bader_charge_e": -0.95}]}, {"line": "Zn 2p", "atom": "Zn14", "which": "of the Zn at and around the defect, the one with the largest initial-state shift, which is on or near a site of its own, 3.9 Å from the nearest part of the defect", "neighbours_in_r²SCAN": "4 S at 2.32 to 2.33 Å", "Bader_charge_in_r²SCAN_e": 0.95, "against": "the line of Zn in the perfect crystal", "shift_eV": {"r²SCAN": -0.01, "HSE06": -0.01, "PBEsol": -0.01}, "agreement_between_methods": "The three methods agree that it's within 0.1 eV of zero. They span 0.00 eV.", "parts_in_r²SCAN_eV": {"initial_state": 0.02, "screening": -0.03}, "alignment_and_images_included_in_r²SCAN_eV": 0.01, "reference_sites_in_r²SCAN": [{"neighbours": "4 S at 2.33 Å", "Bader_charge_e": 0.95}]}], "structure_in_r²SCAN": {"shape": "One Ge lies on a 4-fold site of Zn, with 4 S at 2.55 to 2.57 Å.", "largest_force_eV_per_Å": 0.02, "triplet_above_the_closed_shell_at_this_structure_and_k_point_eV": 2.11, "nearest_and_most_shifted_atoms": {"columns": "atom, x, y and z (Å from the defect's middle), Bader charge (e), and initial-state shift (eV; S 2p and Zn 2p) from its own site in the perfect crystal, or for one of the defect's own atoms from its reference", "rows": ["Ge1 0.000 0.000 0.000 +0.89 –", "S2 -1.471 -1.475 1.476 -0.94 -0.09", "S3 1.474 1.468 1.502 -0.94 -0.14", "S4 1.474 -1.502 -1.468 -0.94 -0.14", "S5 -1.501 1.473 -1.472 -0.94 -0.15", "Zn6 -0.010 2.726 -2.726 +0.95 +0.02", "Zn7 2.729 -0.013 -2.724 +0.95 +0.02", "Zn8 2.729 2.725 0.013 +0.95 +0.02", "Zn9 -2.751 -0.012 -2.731 +0.95 +0.01", "Zn10 -2.751 2.731 0.013 +0.95 +0.01", "Zn11 -0.009 -2.753 -2.729 +0.95 +0.01", "Zn12 -0.009 2.729 2.753 +0.95 +0.01", "Zn13 -2.741 -0.006 2.745 +0.95 +0.02", "Zn14 -2.741 -2.745 0.007 +0.95 +0.02", "Zn15 2.734 -2.754 0.014 +0.95 +0.01", "Zn16 2.734 -0.014 2.754 +0.95 +0.01", "S17 1.341 1.338 -4.030 -0.95 +0.03", "S18 1.341 4.031 -1.338 -0.95 +0.03", "S19 4.035 1.338 -1.337 -0.95 +0.03", "S20 1.344 -1.361 4.058 -0.95 +0.03"]}, "primitive_cell_Å": ["2.6951 -2.6951 0.0000", "-2.6951 0.0000 -2.6951", "2.6951 2.6951 0.0000"], "supercell_matrix": [[-3, 0, 3], [-3, 0, -3], [-3, -6, -3]], "nearest_image_Å": 16.2}, "run_times": ["r²SCAN relaxation in VASP, with core levels and a triplet's single point (216 atoms): 3,020 s on 16 vCPUs (AMD EPYC).", "r²SCAN relaxation of the perfect cell in VASP, with core levels (216 atoms): 1,038 s on 16 vCPUs (AMD EPYC).", "r²SCAN single point in VASP, and its Bader charges in critic2, 2 runs (216 atoms): 1,210 to 1,545 s each on 16 vCPUs (AMD EPYC, Intel Xeon).", "r²SCAN single points without a core hole and with each, in VASP, from a semilocal warm-up, 3 runs (216 atoms): 1,246 to 2,981 s each on 16 vCPUs (AMD EPYC, Intel Xeon).", "HSE06 single point without a core hole, in VASP, from a semilocal warm-up, 2 runs (216 atoms): 5,061 to 5,108 s each on 16 vCPUs (Intel Xeon).", "HSE06 single point with a core hole, in VASP, from a semilocal warm-up, 4 runs (216 atoms): 4,950 to 8,060 s each on 16 vCPUs (AMD EPYC, Intel Xeon).", "PBEsol single points without a core hole and with each, in VASP, from a semilocal warm-up, 3 runs (216 atoms): 807 to 2,167 s each on 16 vCPUs (AMD EPYC).", "PBEsol single point without a core hole, in VASP, from a semilocal warm-up (216 atoms): 671 s on 16 vCPUs (Intel Xeon)."]}